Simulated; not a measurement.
{"formula": "RbLuHgS3", "space_group": "Cmcm", "property": "effective masses", "method": {"name": "r²SCAN+rVV10 without spin–orbit coupling or phonons, as the bare bands' conductivity masses, averaged over each edge's carriers at 300 K", "program": "The DFT code and BoltzTraP2 26.3.1", "known_error": "In our tests against HSE06 with spin–orbit coupling, r²SCAN's mean masses were 8% off for the electrons of 12 semiconductors and 13% off for the holes of nine, which were mostly too light."}, "notes": ["A carrier's mass is the harmonic mean over directions.", "The distance to the next band is the least at one k-point, among the states within 0.1 eV of the edge.", "Spin–orbit coupling on its heavy atoms can change the masses markedly.", "The remaining notes are on the crystal's structure and ground state.", "The gap in r²SCAN+rVV10 is typically 20 to 30% too narrow, by our tests."], "structure": {"cell": {"a": 4.018, "b": 14.731, "c": 10.499}, "sites": [["Rb", "4c", 0, 0.2655, 0.25], ["Lu", "4a", 0, 0, 0], ["Hg", "4c", 0, 0.5608, 0.25], ["S", "4c", 0, 0.9443, 0.25], ["S", "8f", 0, 0.3771, 0.5344]], "relaxed_in": "r²SCAN+rVV10", "starting_structure": "a calculated one from the Open Quantum Materials Database"}, "values": {"electron_mass_mₑ": 0.38, "electron_masses_by_direction_mₑ": {"along c": 0.29, "along a": 0.35, "along b": 0.63}, "electron_density_of_states_mass_mₑ": 0.38, "effective_density_of_conduction_states_at_300_K_per_cm3": 5.9e+18, "conduction_bottom_at": "Γ", "distance_to_the_next_conduction_band_eV": 0.88, "hole_mass_mₑ": 0.95, "hole_masses_by_direction_mₑ": {"along a": 0.42, "along c": 1.6, "along b": 7.4}, "hole_density_of_states_mass_mₑ": 1.5, "effective_density_of_valence_states_at_300_K_per_cm3": 4.8e+19, "valence_top_at": "Γ", "distance_to_the_next_valence_band_eV": 0.03}, "ground_state": {"method": "r²SCAN+rVV10", "program": "dft", "energy_above_hull_meV_per_atom": 46, "magnetic_order": "none"}, "run_times": {"this_property": ["r²SCAN+rVV10 single point with band energies, 6 runs (12 atoms, 48 k-points): from 9 s (bands at 42 k-points) to 33 s (bands at 320 k-points) on 16 vCPUs, summing to 87 s.", "BoltzTraP2, band interpolation and Boltzmann transport (12 atoms, 5 bands, 483 irreducible k-points): 17 s on 4 vCPUs (AMD EPYC).", "Together these used 24 vCPU-minutes."]}}